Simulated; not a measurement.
{"formula": "CsKFe2I8", "space_group": "C2/m", "property": "relaxed structure and formation energy", "method": {"name": "r²SCAN+U+rVV10 (U = 2.5 eV on Fe)", "program": "dft", "known_error": "On oxides and halides with a U in our tests, it missed measured formation enthalpies by 0.03 eV per atom and volumes by 2% on average. Its competing phases and elements may have used any of our builds. Put on one zero, their energies agreed within 0.13 meV per atom in nine of ten, but about one magnetic run in fifty ended in another state."}, "notes": ["A learned potential took the relaxation's first steps, and DFT finished it. No distortion of lower symmetry was looked for, except any that an order of spins or orbitals brings, so the crystal may be unstable against one.", "The values with spin–orbit coupling rest on a further run, with no atom moved and the spins started along c. All the others leave it out.", "The hull is built from a list of measured and predicted phases of these elements, in the same method. Most of those were relaxed by a learned potential and then loosely by DFT, which in a few left the potential's cell as it was.", "The energies of the metals with a U, and of O₂, F₂ and Cl₂, each have a shift that is fitted to measured formation enthalpies.", "A label such as I1 counts that element's sites, in the structure's order.", "The formation energy is relative to bcc Cs, bcc K, Fe's fitted energy and solid I₂.", "Our list of phases has no other structure of this formula, so none was compared.", "Its gap is called direct or indirect in the zone of the magnetic cell, which is twice as large as the crystal's primitive cell and folds its bands.", "In our tests on five chlorides and bromides, the gap in r²SCAN with a U was up to 1.5 eV too narrow.", "With spin–orbit coupling a gap in r²SCAN+U+rVV10 is usually too narrow, so it needn't be nearer the real one than the gap without.", "r²SCAN+U+rVV10 can choose the wrong magnetic order, or give one to a crystal that really has none."], "caution": "Some of these results are doubtful; see the notes after them.", "structure": {"cell": {"a": 14.183, "b": 8.008, "c": 11.819, "beta": 125.98}, "sites": [["Cs", "2a", 0, 0, 0], ["K", "2d", 0, 0.5, 0.5], ["Fe", "4i", 0.2278, 0, 0.7903], ["I", "4i", 0.0118, 0, 0.6871], ["I", "4i", 0.3636, 0, 0.0573], ["I", "8j", 0.238, 0.2481, 0.3163]], "relaxed_in": "r²SCAN+U+rVV10 (U = 2.5 eV on Fe)", "before_relaxation": {"source": "a calculated one from the Alexandria database", "space_group": "P-3m1", "cell": {"a": 8.475, "c": 11.594}, "sites": [["Cs", "1a", 0, 0, 0], ["K", "1b", 0, 0, 0.5], ["Fe", "2d", "1/3", "2/3", 0.198], ["I", "2d", "1/3", "2/3", 0.98], ["I", "6i", 0.1689, 0.8311, 0.273]]}}, "values": {"formation_energy_eV_per_atom": -0.744, "energy_above_hull_meV_per_atom": 72, "band_gap_eV": 1.4, "gap_is_direct": false, "least_direct_gap_eV": 1.47, "density_g_per_cm3": 3.97, "volume_Å3_per_atom": 45.26, "magnetic_order": "antiferromagnetic", "kind_of_order_is_decided_in_this_method": true, "net_moment_μB_per_formula_unit": 0.0, "formation_energy_with_spin_orbit_eV_per_atom": -0.734, "band_gap_with_spin_orbit_eV": 1.29, "dimensions_of_bonding": 3, "is_polar": false, "nearest_neighbours_Å": {"Fe–I": 2.55, "K–I": 3.6, "Cs–I": 3.8}, "neighbours": {"Cs": "12 I (6 at 3.80 to 3.81 and 6 at 4.67 to 4.79 Å) [distorted CsI₁₂ icosahedron]", "K": "4 I at 3.60 Å [KI₄, flat, with angles of 67, 113 and 180°]", "Fe": "4 I (2 at 2.55 and 2 at 2.57 Å) [FeI₄ tetrahedron, angles 103 to 114°]", "I1": "1 Fe at 2.55 Å and 1 Cs at 3.80 Å", "I2": "1 Fe at 2.55 Å and 3 Cs (2 at 4.67 and 1 at 4.79 Å)", "I3": "1 Fe at 2.57 Å, 1 K at 3.60 Å and 1 Cs at 3.81 Å"}, "lowest_mixture_of_other_formulas": [{"formula": "FeI2", "space_group": "C2/m", "share_of_atoms": 0.5, "formation_energy_eV_per_atom": -0.431, "structure_is_from": "the Materials Project"}, {"formula": "CsI3", "space_group": "Pnma", "share_of_atoms": 0.333, "formation_energy_eV_per_atom": -0.954, "structure_is_from": "the Materials Project"}, {"formula": "KI", "space_group": "Fm-3m", "share_of_atoms": 0.167, "formation_energy_eV_per_atom": -1.693, "structure_is_from": "the Materials Project"}], "energy_above_that_mixture_meV_per_atom": 72}, "notes_on_the_results": {"notes": ["The crystal's relaxation began in space group P-3m1 with 12 atoms in the primitive cell, and didn't keep that symmetry.", "Occupations of the d shells' natural orbitals, out of 1 for each spin, with U = 2.5 eV on Fe: Fe, majority 1.00 × 5 and minority 0.35, 0.33, 0.26, 0.11, 0.10.", "Its band edges weren't searched for again with spin–orbit coupling, so its gap with that may be too wide."]}, "run_times": {"relaxation_and_ground_state": ["The learned potential PET-OMat, first guess at the structure, which DFT may not use (12 atoms): 9 s on 4 vCPUs (Intel Xeon).", "r²SCAN+U+rVV10 single point, 8 runs (12 atoms, spin-polarised): from 11 s (18 k-points, light settings) to 65 s (36 k-points, light settings) on 4 vCPUs, summing to 4.7 min.", "r²SCAN+U+rVV10 single point, 14 runs (spin-polarised, light settings): from 10 s (12 atoms, 48 k-points) to 56 s (24 atoms, 24 k-points) on 16 vCPUs, summing to 5.4 min.", "r²SCAN+U+rVV10 relaxation, 7 runs (spin-polarised): from 21 s (12 atoms, 36 k-points, 2 steps) to 6.3 min (24 atoms, 36 k-points, 21 steps) on 16 vCPUs, summing to 9.5 min.", "r²SCAN+U+rVV10 single point (12 atoms, 18 k-points, light settings): 67 s on 4 vCPUs (Intel Xeon).", "r²SCAN+U+rVV10 single point with band energies, 3 runs (24 atoms, spin-polarised): from 34 s (9 k-points, bands at 10 k-points) to 2.2 min (36 k-points, bands at 27 k-points) on 16 vCPUs (Intel Xeon), summing to 4.9 min.", "r²SCAN+U+rVV10+SOC single point with band energies (24 atoms, 9 k-points, bands at 10 k-points): 3.0 min on 16 vCPUs (Intel Xeon).", "Together these used 6.5 vCPU-hours."]}}